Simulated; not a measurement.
{"formula": "CuS", "space_group": "P6_3/mmc", "property": "surface energy and work function", "of": {"face": "(0 0 0 1)", "terminations": ["Cu, with S at 0.70 Å beneath it as cut", "CuS, with Cu at 2.34 Å beneath it as cut"]}, "method": {"name": "r²SCAN on a slab", "program": "dft", "known_error": "In our r²SCAN tests, work functions were 0.2 eV too low on average and up to 0.7 (37 faces of 16 crystals), and five elements' mean surface energies within 21% of measurement; compounds' are untested."}, "notes": ["The surface stress is rough: in our test on one face of a metal, it went from 0.8 to 1.9 N/m with the mesh and the thickness.", "The cut breaks 8.1 Cu–S (2.33 Å) bonds per nm², for the two new faces together.", "The slab's two sides differ, so its energy and stress are their means, and any pair of numbers is in the order of the terminations.", "The slab is bare and stoichiometric. A learned potential (PET-OMat) chose its cut and starting positions, from which r²SCAN relaxed it, with its middle held. A reconstruction may have been missed, and no other thickness was tried.", "The remaining notes are on the crystal's structure and ground state.", "A real form can lie above another if it is made at high pressure or temperature. DFT can also misrank two forms, as r²SCAN puts rutile above anatase, and hcp Co above bcc."], "caution": "The crystal's structure or ground state is in some doubt; see the notes after the results.", "structure": {"cell": {"a": 3.771, "c": 16.34}, "sites": [["Cu", "2c", "1/3", "2/3", 0.25], ["Cu", "4f", "1/3", "2/3", 0.6071], ["S", "2d", "1/3", "2/3", 0.75], ["S", "4e", 0, 0, 0.0643]], "relaxed_in": "r²SCAN", "starting_structure": "a measured one from the Crystallography Open Database", "slab": {"atoms": 12, "thickness_A": 16.3, "surface_cell": {"a": 3.77, "b": 3.77, "gamma": 120.0}}}, "values": {"mean_surface_energy_J_per_m2": 0.46, "work_function_eV": [3.72, 5.63], "mean_tensile_surface_stress_averaged_over_directions_N_per_m": -0.3, "outer_atoms_move_out_from_slab_middle_A": [{"Cu": -0.42}, {"Cu": -0.02, "S": 0.02}]}, "ground_state": {"method": "r²SCAN", "program": "dft", "energy_above_hull_meV_per_atom": 8, "magnetic_order": "none"}, "notes_on_the_results": {"notes": ["The remaining notes are on the crystal's structure and ground state.", "The crystal lies 8 meV per atom above another structure of this formula, one from our own calculations in space group R-3m."]}, "run_times": {"this_property": ["The learned potential PET-OMat, first guess at the structure, which DFT may not use (12 atoms): 8 s on 4 vCPUs (AMD EPYC).", "The learned potential PET-OMat, screening and relaxations of candidate slabs, 4 runs (at most 112 atoms): from 52 s (1 face) to 7.2 min (14 faces) on 16 vCPUs, summing to 14 min.", "r²SCAN relaxation in a fixed cell, 5 runs (cell with vacuum): from 10 s (12 atoms, 100 k-points, 4 steps) to 3.6 min (96 atoms, 20 k-points, 4 steps) on 16 vCPUs (AMD EPYC), summing to 10 min.", "r²SCAN single point, 2 runs (12 atoms): 27 s (225 k-points, cell with vacuum) and 27 s (900 k-points) on 4 vCPUs (AMD EPYC).", "r²SCAN single point, 6 runs: from 45 s (12 atoms, 1,260 k-points) to 2.7 min (48 atoms, 60 k-points, cell with vacuum) on 16 vCPUs (AMD EPYC), summing to 12 min.", "Together these used 9.6 vCPU-hours.", "These runs were for 5 cuts of its faces together."]}}